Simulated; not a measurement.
{"formula": "TlCoS4", "space_group": "P-1", "property": "orbital make-up of the electronic states", "method": {"name": "r²SCAN+rVV10, with Löwdin's projections of the states", "program": "our DFT code", "known_error": "In our tests on 61 crystals, our DFT code and VASP agreed within 0.05 eV on a centre and 1 point on a share nine times in ten, but another choice of orbitals often changes a share by 10 to 60% of itself, and typically moves a centre by 0.1 eV, or by 0.3 for an early metal's d and 0.7 for a metal's p."}, "notes": ["Our DFT code projects the states on free atoms' orbitals, made orthogonal by Löwdin's method, and our own script averages over energy, so counts and shares are approximate.", "A shell's centre is the mean energy of the middle 80% of its filled states, over all its element's atoms, and its marks are the means around their 10% and 90% points. Its count includes its share of the bonds, so a formally empty shell has one too.", "Energies are from the valence-band top, and states are counted down to −12 eV, or −17 for Tl 6s, Tl 6p and S 3p. A shell may have gaps between its marks, so its centre is a mean and needn't be a level. Weight in a distant band can pull a mark far out, and the centre too.", "The shares of the highest filled and the lowest empty state are means over any states that are degenerate with them. Those within 0.3 eV can differ, since a flatter band nearby can outweigh that state.", "The rest of the states lies in shells that aren't named, such as most elements' outer s, or in no orbital, as between the atoms. Most metals' empty p shells aren't projected on, so their neighbours' counts and shares take in part of that weight.", "These states are calculated without spin–orbit coupling, which would split Tl 6p.", "The remaining notes are on the crystal's structure and ground state.", "Without spin–orbit coupling, a narrow gap in r²SCAN+rVV10 of a compound of Sb, Te, Hg or Tl can be too wide as well as too narrow."], "caution": "The crystal's structure or ground state is in some doubt; see the notes after the results.", "values": {"filled_shells": {"Tl 6s": {"electrons_per_atom": 1.8, "centre_eV": -4.93, "lower_mark_eV": -7.1, "upper_mark_eV": -1.7}, "Tl 6p": {"electrons_per_atom": 1.1, "centre_eV": null, "lower_mark_eV": null, "upper_mark_eV": -0.8}, "Co 3d": {"electrons_per_atom": 7.7, "centre_eV": -1.92, "lower_mark_eV": -4.6, "upper_mark_eV": -0.6}, "S 3p": {"electrons_per_atom": 4.3, "centre_eV": -4.02, "lower_mark_eV": -7.8, "upper_mark_eV": -1.0}}, "shares_within_0.3_eV_of_the_valence_band_top_percent": {"S 3p": 57, "Co 3d": 28, "Tl 6s": 8, "Tl 6p": 4, "the rest": 3}, "shares_within_0.3_eV_of_the_conduction_band_bottom_percent": {"S 3p": 46, "Co 3d": 38, "Tl 6p": 8, "the rest": 7}, "shares_of_the_highest_filled_state_percent": {"S 3p": 61, "Co 3d": 27, "Tl 6s": 6, "Tl 6p": 2, "the rest": 3}, "shares_of_the_lowest_empty_state_percent": {"S 3p": 48, "Co 3d": 38, "Tl 6p": 7, "Tl 6s": 1, "the rest": 6}}, "structure": {"cell": {"a": 6.764, "b": 6.273, "c": 7.622, "alpha": 69.56, "beta": 65.17, "gamma": 71.92}, "sites": [["Tl", "2i", 0.2264, 0.3324, 0.3738], ["Co", "2i", 0.2433, 0.0077, 1.0028], ["S", "2i", -0.0238, 0.0915, 0.2776], ["S", "2i", 0.0916, 0.7562, -0.0173], ["S", "2i", 0.5033, 0.7511, 0.1105], ["S", "2i", 0.4624, 0.1222, 0.6913]], "relaxed_in": "r²SCAN+rVV10", "starting_structure": "a calculated one from the Alexandria database"}, "ground_state": {"method": "r²SCAN+rVV10", "program": "our DFT code", "energy_above_hull_meV_per_atom": 95, "magnetic_order": "none"}, "notes_on_the_results": {"notes": ["Part of Tl 6p lies far down, among the s bands, which pull its lower mark down to −14.0 eV, and can pull its centre too, which comes out at −4.85 eV, so neither is given as a value.", "The remaining notes are on the crystal's structure and ground state.", "The crystal's relaxation moved far from the starting structure.", "The crystal's strongest bonds, judged by their lengths, formed layers before its relaxation, and now form a three-dimensional network."]}, "run_times": {"this_property": ["Our DFT code, r²SCAN+rVV10 single point with density of states (12 atoms, 5×5×5 k-mesh, 810-point k-mesh for the density of states): 26 s on 16 vCPUs (AMD EPYC)."]}}